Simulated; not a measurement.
{"formula": "AuI", "space_group": "P4_2/ncm", "property": "relaxed structure and ground state", "method": {"name": "HSEsol", "program": "dft", "in_general": "The crystal is relaxed with density functional theory in a plane-wave PAW code, using HSEsol, a hybrid of PBEsol with a quarter of exact exchange at short range, with spin. DFT starts from a learned potential's guess (PET-MAD or PET-OMat) where that lies near the starting structure, and from the starting structure too where the guess goes far. A few collinear magnetic orders are tried wherever a moment survives, and the relaxation keeps the starting symmetry unless such an order lowers it. All this is at 0 K, for perfectly ordered crystals, without zero-point energy, spin–orbit coupling, a Hubbard U or long-range dispersion forces. Here r²SCAN relaxes each crystal first and searches its magnetic orders. HSEsol then relaxes it again on a coarser k-mesh, and its energy is corrected to the usual mesh by the change that r²SCAN shows between the two. In HSE06, where we tested it, that leaves an error of about 2 meV per atom in an insulator, and up to 20 in a metal. Where both functionals give a crystal no moments and a gap of over 0.15 eV, and r²SCAN shows that the coarser mesh displaces its structure, that is corrected in the same way.", "caveats": ["Spin–orbit coupling, which is left out, may narrow this gap. In our tests on 207 iodides, pooled over methods from PBE and r²SCAN to hybrids and G₀W₀, it took 0.2 eV off the gap in the median, and up to 0.5.", "HSEsol keeps HSE06's screening length, which HSE06's authors chose partly by its agreement with 13 solids' measured band gaps, and this crystal may have been among them."]}, "structure": {"origin_choice": 2, "cell": {"a": 4.372, "c": 13.937}, "sites": [["Au", "4c", 0, 0, 0.5], ["I", "4e", 0.25, 0.25, 0.1492]], "relaxed_in": "HSEsol", "starting_structure": "a measured one from the Crystallography Open Database", "before_relaxation": {"space_group": "P4_2/ncm", "origin_choice": 2, "cell": {"a": 4.35, "c": 13.73}, "sites": [["Au", "4c", 0, 0, 0.5], ["I", "4e", 0.25, 0.25, 0.153]]}}, "values": {"volume_Å3_per_atom": 33.3, "density_g_per_cm3": 8.07, "formation_energy_eV_per_atom": -0.077, "band_gap_eV": 2.55, "least_direct_gap_eV": 2.86, "magnetic_order": "none"}, "measured": ["Measured at an unlisted temperature: a = 4.350 Å and c = 13.730 Å (Wyckoff, Crystal Structures, volume 1, 1963; COD 9008986). The relaxed volume is 2.5% larger. In the measured cell, the relaxed fractional coordinates put every atom within 0.06 Å of its measured place."], "notes_on_the_results": {"notes": ["Relaxed AuI: space group P4_2/ncm, 8 atoms in the primitive cell, 33.30 Å³ per atom, 8.07 g/cm³", "Neighbours: Au has 2 I at 2.59 Å (180° apart) and 4 Au at 3.09 Å. I has 2 Au at 2.59 Å (73° apart).", "The strongest bonds, judged by their lengths, form layers, and the shortest contact between those is I–I at 4.18 Å.", "Formation energy: −0.077 eV per atom, from fcc Au (space group Fm-3m) and solid I₂ (space group Cmce).", "Magnetism: no moments.", "r²SCAN had relaxed the crystal to 34.58 Å³ per atom.", "Band gap (HSEsol): 2.55 eV, indirect, from Γ to a point near k = (0.45, 0, 0). The least direct gap is 2.86 eV, at Γ. Spin–orbit coupling, which is left out, may narrow this gap. In our tests on 207 iodides, pooled over methods from PBE and r²SCAN to hybrids and G₀W₀, it took 0.2 eV off the gap in the median, and up to 0.5. On this structure r²SCAN's gap is 2.00 eV, and its least direct gap is 2.36 eV. Here k is in the reciprocal axes of the conventional cell."]}, "run_times": {"this_calculation": ["r²SCAN single point, 3 runs (8 atoms): from 6 s (18 k-points) to 12 s (144 k-points) on 4 vCPUs (AMD EPYC), summing to 27 s.", "r²SCAN relaxation, 2 runs (8 atoms): 15 s (32 k-points, 7 steps) and 25 s (144 k-points, 5 steps) on 4 vCPUs (AMD EPYC).", "HSEsol relaxation (8 atoms, 18 k-points, 9 steps): 5.5 min on 16 vCPUs (Intel Xeon).", "r²SCAN single point with band energies, 3 runs (8 atoms, 32 k-points): from 6 s (bands at 7 k-points) to 12 s (bands at 42 k-points) on 4 vCPUs (AMD EPYC), summing to 27 s.", "HSEsol single point with band energies (8 atoms, 36 k-points, bands at 5 k-points): 81 s on 16 vCPUs (AMD EPYC).", "Together these used 1.9 vCPU-hours."]}}